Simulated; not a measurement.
{"title": "Diffusion of Li through θ-TaN, by Ta vacancies", "series": ["Guests in θ-TaN, on the Ta site", "Li in conducting nitrides, on a metal's site"], "method": "Plane-wave PAW DFT in our DFT code, in a neutral periodic cell of the ideal crystal, of fixed size, at 0 K, with no zero-point energy or spin–orbit coupling. The learned potential PET-OMat-S 1.0 proposed starting structures, and gives none of the values. r²SCAN relaxed them with quicker settings: a 2×2×2 k-mesh, a smearing of 0.2 eV, coarser grids, larger cores for a host's late metals, and plane waves that fade out around 390 eV. r²SCAN's energies are single points at those structures, on a 6×6×6 mesh (interpolated from a coarser one) with that cutoff at 510 eV and a search for lower electronic and magnetic states, and are extrapolated from a smearing of 0.1 eV to none. PBEsol, RPBE and optB86b-vdW gave single points on the coarse mesh, with spin only where r²SCAN has moments and with those structures stretched to each one's own lattice, and take r²SCAN's correction for the mesh. Tantalum has 13 valence electrons.", "search": "The potential found 7 forms and tried 35 paths between them. r²SCAN then made 11 relaxations, screened the saddles that could matter by single points, and made 7 climbing-image elastic bands, from bent starts. No saddle's vibrations were calculated. The search allows one vacancy, within 5.2 Å of the guest, and at most one host atom on a wrong site, so it leaves out clusters of vacancies. This is diffusion through the perfect lattice, while in a real film grain boundaries are often much faster.", "definitions": "The migration barrier is the highest saddle of the lowest path found on which the guest can travel without end, over the defect's lowest form. The pair has to travel as a whole, so the vacancy must also get round the guest, or leave it and come back. A binding energy is positive where the two attract. The activation energies are the highest saddle over the lone guest on its site, with and without the cost of making the vacancy, and hold at low temperature while few guests are paired. But where a vacancy costs less than the binding energy, most guests on these sites are paired in equilibrium, so the one with equilibrium vacancies counts from the pair, and equals the migration barrier. Clusters aren't allowed for. A guest that prefers another sort of site has to pay that difference too. A removed host atom goes to a reservoir at either of two limits. Each is where the host meets that pure element (body-centred cubic Ta; N₂ gas) or, if that comes first, where the other element's vacancies cost nothing. Each method has its own limits, which are named as in r²SCAN. These are outer bounds, which ignore antisites, the host's other compounds and any that the guest would form. A relaxation volume is by how much the defect would swell the crystal at a fixed shape (which the bulk modulus also assumes), and directions are on the conventional cell's three axes.", "known_errors": "Against measurements, the main method's activation energies with equilibrium vacancies, taken at a pure element's chemical potential or midway between the two and not at these records' narrower limits, were 51% off on average (2.25 eV, and at worst 101% too high, for Mo in MoSi₂) for 10 cases in TiC, ZrC, NbC, NiAl, MoSi₂, TiSi₂, CoSi₂ and TiN, and 9 were too high. That misses our mark for the values. The other functionals erred alike. The cell's size and the search's limits explain a part. The rest, which wasn't tested, is probably that real samples are off stoichiometry, and diffuse by clusters of defects or along boundaries. So diffusion in a real film may be many decades faster. The barrier wasn't checked apart from the other terms. In tests, a final mesh 1.6 times as dense moved 9 barriers by 0.01 eV on average (0.4% of their size, and 0.03 eV at most), and 21 vacancies' formation energies by 0.03 eV on average (1.4% of their size, and 0.13 eV at most). Cells of twice the size moved 14 barriers by 0.09 eV on average (3.0% of their size, and 0.39 eV at most), and 12 vacancies' formation energies by 0.07 eV on average (2.3% of their size, and 0.29 eV at most). VASP in our DFT code's place moved 7 barriers by 0.01 eV on average (0.3% of their size, and 0.02 eV at most), and 4 vacancies' formation energies by 0.01 eV on average (0.3% of their size, and 0.02 eV at most). The search can miss a lower path or form. Of 53 routes that a test searched again, twice as hard and with other potentials, 4 ended with a saddle or a resting form over 0.1 eV lower, and 2 with one that much higher, by up to 23% of the barrier. Binding energies are less sure in proportion. The denser mesh moved 7 of them by 0.03 eV on average (9% of their size, and 0.06 eV at most), and the larger cells moved 10 by 0.04 eV (10%, and 0.14 eV at most).", "doubts": ["Some of these results are doubtful; see the notes after them."], "host": {"name": "θ-TaN", "structure": "WC type", "space_group": "P-6m2 (187)", "r²SCAN lattice constants, Å": [2.936, 2.936, 2.885], "r²SCAN bulk modulus, GPa": 357, "supercell": "128 sites, at least 11.54 Å from their images", "formation energy, eV per atom": {"r²SCAN": -1.33, "PBEsol": -1.33, "RPBE": -0.94, "optB86b-vdW": -1.33}, "r²SCAN mean Bader charges, e": {"Ta": 1.66, "N": -1.66}, "r²SCAN chemical potentials, in eV from the pure elements'": {"Ta-rich": {"Ta": 0.0, "N": -2.65}, "N-rich": {"Ta": -2.65, "N": 0.0}}}, "values": {"migration barrier, eV": {"r²SCAN": 2.74, "PBEsol": 2.91, "RPBE": 2.7, "optB86b-vdW": 2.86}, "vacancy's formation energy, eV": {"against pure Ta": {"r²SCAN": 3.66, "PBEsol": 3.68, "RPBE": 3.01, "optB86b-vdW": 3.66}, "Ta-rich": {"r²SCAN": 3.66, "PBEsol": 3.68, "RPBE": 3.01, "optB86b-vdW": 3.66}, "N-rich": {"r²SCAN": 1.0, "PBEsol": 1.01, "RPBE": 1.12, "optB86b-vdW": 0.99}}, "activation energy with equilibrium vacancies, eV": {"Ta-rich": {"r²SCAN": 5.66, "PBEsol": 5.9, "RPBE": 4.96, "optB86b-vdW": 5.81}, "N-rich": {"r²SCAN": 3.01, "PBEsol": 3.23, "RPBE": 3.07, "optB86b-vdW": 3.14}}, "binding energy of the lowest pair, eV": {"r²SCAN": 0.74, "PBEsol": 0.69, "RPBE": 0.75, "optB86b-vdW": 0.71}, "activation energy at a fixed concentration of vacancies, eV": {"r²SCAN": 2.01, "PBEsol": 2.22, "RPBE": 1.95, "optB86b-vdW": 2.15}, "r²SCAN binding energy of a pair 5.09 Å apart, partly with the quicker settings, eV": -0.16, "the path's highest hop that moves the guest": {"in which": "the guest moves 2.71 Å", "its top over the lowest pair, eV": {"r²SCAN": 0.52, "PBEsol": 0.53, "RPBE": 0.52, "optB86b-vdW": 0.53}}, "directions": "That barrier is for travel within the (0 0 1) plane or any equivalent. A vacancy that goes further than 5.2 Å from the guest wasn't tried, and might open more directions at that barrier.", "migration barrier in all three dimensions (an upper bound), eV": {"r²SCAN": 4.76, "PBEsol": 4.57, "RPBE": 4.41, "optB86b-vdW": 4.53}, "agreement": "r²SCAN, PBEsol, RPBE and optB86b-vdW put the migration barrier from 2.70 to 2.91 eV, a spread of 8% of r²SCAN's value."}, "rates": {"about": "Each is log₁₀ of a rate in s⁻¹, as ν exp(−E/kT) with that functional's energy. ν is 3.3 THz, the frequency in a sine-shaped well of the limiting hop's r²SCAN height, length and mass. That leaves out the entropy and the number of equivalent hops, which can add two or more decades, and an error of 0.1 eV is 0.75 decades at 400 °C.", "one pair's passages over the highest saddle": {"100 °C": {"r²SCAN": -24.5, "PBEsol": -26.8, "RPBE": -23.9, "optB86b-vdW": -26.1}, "400 °C": {"r²SCAN": -8.0, "PBEsol": -9.3, "RPBE": -7.7, "optB86b-vdW": -8.9}, "800 °C": {"r²SCAN": -0.4, "PBEsol": -1.2, "RPBE": -0.2, "optB86b-vdW": -0.9}}}, "the lowest form, in r²SCAN": {"form": "The guest is on a site of Ta, 0.11 Å from its centre. Empty site: Ta (2.8 Å from the guest).", "guest's nearest atoms' distances, Å": {"N": [2.19, 2.19, 2.29, 2.29, 2.37, 2.37], "Ta": [2.72, 2.81, 2.81]}, "guest's Bader charge, e": 0.88, "guest's Bader volume, Å³": 3.0, "guest's moment, μB": 0.01, "relaxation volume, Å³": -6.7, "atoms around the guest (x y z from it, Å)": "N 1.44 -0.69 1.51; N 1.44 -0.69 -1.51; N -1.58 -0.80 1.45; N -1.58 -0.80 -1.46; N -0.07 1.86 1.47; N -0.07 1.86 -1.47; Ta 2.72 0.00 0.00; Ta -0.06 0.10 2.81; Ta -0.06 0.10 -2.81; Ta -1.52 -2.46 0.00; Ta 1.39 2.62 0.00; Ta -2.99 0.06 0.00; Ta -1.50 2.63 0.00"}, "the highest saddle, in r²SCAN": {"on a hop in which": "an atom of Ta moves 2.63 Å", "that atom's nearest atoms' distances, Å": {"N": [1.94, 1.94, 2.48, 2.48, 2.48, 2.49], "Ta": [2.52]}, "guest's nearest atoms' distances, Å": {"N": [2.26, 2.26, 2.26, 2.26, 2.28, 2.28], "Ta": [2.83, 2.83, 2.84, 2.88, 2.88, 2.93, 2.93]}, "guest's Bader charge, e": 0.88, "guest's Bader volume, Å³": 3.0, "guest's moment, μB": 0.02, "relaxation volume, Å³": -4.0, "atoms around the guest (x y z from it, Å)": "N -1.47 -0.91 1.46; N -1.47 -0.91 -1.46; N 0.05 1.73 1.46; N 0.05 1.73 -1.46; N 1.45 -0.83 -1.55; N 1.45 -0.83 1.55; Ta 0.02 -0.01 2.83; Ta 0.02 -0.01 -2.83; Ta 2.46 -1.42 0.00; Ta -2.88 -0.05 0.00; Ta -1.40 2.52 0.00; Ta -1.41 -2.57 0.00; Ta 1.52 2.50 0.00"}, "path": {"about": "Energies here are r²SCAN's with the quicker settings, over form A, which is the lowest with the final ones. These hops can be repeated without end, and each round advances the guest by 2.54 Å along [1 -1 0] on average.", "forms": {"A": {"energy, eV": 0.0, "form": "The guest is on a site of Ta, 0.11 Å from its centre. Empty site: Ta (2.8 Å from the guest)."}, "B": {"energy, eV": 2.01, "form": "The guest is on a site of Ta, 0.51 Å from its centre. Empty or shared sites: Ta (3.4 Å from the guest), Ta (3.4 Å from the guest). An atom of Ta (2.4 Å from the guest) lies off the sites, 2.07 Å from an atom of N."}}, "hops": [{"from": "A", "to": "B", "in which": "an atom of Ta moves 1.59 Å", "top, eV": 2.42}, {"from": "B", "to": "A", "in which": "an atom of Ta moves 1.59 Å", "top, eV": 2.42}, {"from": "A", "to": "A", "in which": "an atom of Ta moves 2.63 Å", "top, eV": 2.83}, {"from": "A", "to": "A", "in which": "the guest moves 2.71 Å", "top, eV": 0.51}]}, "notes_on_the_results": {"doubts": ["The final run for the highest saddle fell 0.12 eV into another electronic or magnetic state, and the atoms weren't relaxed again.", "The final run for another saddle fell 0.10 eV into another electronic or magnetic state, and the atoms weren't relaxed again.", "The final run for the lone guest fell 0.13 eV into another electronic or magnetic state, and the atoms weren't relaxed again."]}, "run_times": ["r²SCAN relaxation of the perfect supercell, in our DFT code (128 atoms): 56 s on 16 vCPUs (AMD EPYC).", "r²SCAN single points at the full cutoff, on the fine mesh with a search for lower electronic states, and on the coarse mesh, in our DFT code, 7 runs (127 to 128 atoms): 532 to 5,419 s each on 16 vCPUs (AMD EPYC, AMD EPYC 9755, Intel Xeon).", "single points in PBEsol, RPBE, optB86b-vdW, in our DFT code, 4 runs (127 to 128 atoms): 117 to 13,603 s each on 8 vCPUs (AMD EPYC, Intel Xeon).", "relaxations of a reference crystal or molecule in each functional, in our DFT code, 8 runs (1 to 2 atoms): 4 to 23 s each on 8 vCPUs (AMD EPYC).", "a search for forms and paths with the learned potential PET-OMat-S 1.0, which only proposes structures (127 atoms): 382 s on 8 vCPUs (Intel Xeon).", "a stretch of the search for the lowest path, which is many r²SCAN relaxations and elastic bands, in our DFT code, 3 runs (127 atoms): 34 to 3,655 s each on 16 vCPUs (AMD EPYC 9755, Intel Xeon).", "a search for single sites' forms with the learned potential PET-OMat-S 1.0, which only proposes structures, 2 runs (127 to 128 atoms): 101 to 508 s each on 4 vCPUs (AMD EPYC).", "r²SCAN relaxations of one site, in our DFT code, 2 runs (127 to 128 atoms): 80 to 99 s each on 8 vCPUs (AMD EPYC)."]}